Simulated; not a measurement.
{"material": "Hf(0001) on Ti-ended Ti₃AlC₂(0001) (312 MAX structure)", "family": "metal films on conducting carbides and nitrides", "design": {"metal": "Hf(0001)", "substrate": "Ti3AlC2(0001):Ti"}, "interface": "Hf(0001) on Ti-ended Ti₃AlC₂(0001) (312 MAX structure)", "metal_structure": "hcp", "model": "A clean film on a clean face, at 0 K. It is strained to a common cell with at least six of its atoms to a layer, and never to a smaller one or a multiple of that, even where the two lattices match, so it usually meets the face at many different sites. The work of adhesion is the work to part them, or twice the metal's surface energy if that is less. The contact angle follows from it by the Young–Dupré equation.", "method": "r²SCAN+rVV10 with PAW at 450 eV, in the DFT code. The learned potential PET-MAD searched for the face's reconstruction and the film's placing, and DFT relaxed the lowest that it found, with the ceramic's lower half held and the film's outer layers rigid. There is no dipole correction. Each material's crystal and surface energy, and an insulator's band edges, were calculated once beforehand, and aren't among this design's timed runs.", "check_against_measurements": {"summary": "The work of adhesion was compared with published wetting, mostly read at second hand (Samsonov 1980, Xiao 1996, Nicholas 1998, Frage 2002, and others). Nearly all is of liquid drops, whose works were divided by 0.78, the median ratio of the liquids' measured tensions to the calculated surface energies. Only six pairs on these crystals were scored, too few for a verdict. Changes between Ag, Cu, Co and Ni on TiN were 0.89 J/m² off, against 1.68 for predicting none. The one change of substrate was 2.7 J/m² off, against a single doubtful angle for Co on ZrN, so the least change is supported only for a change of metal. On TiN and TiC, Ag, Cu, Co and Sn came out 0.5 to 1.2 J/m² too high. Pairs that reacted in the laboratory or were disputed were left out, though some are allowed here, such as Co on TiC. The angle was not scored, and the height is unchecked. Those six are all on the rock salt structure. Two that were found later, Cu on Mo₂C and Ag on Ti₂SnC, were missed by 0.1 and 0.2 J/m². The second was calculated to wet fully, so its value is just twice silver's surface energy. The other structures are unchecked, as are films of Sb, Bi and compounds.", "properties": {"work of adhesion": {"bar": "missed, with an error in a change of 1.30 J/m² where at most 0.45 was allowed, on 4 independent changes where 8 were needed", "least_change_taken_as_resolved": "1.5 J/m²"}}}, "warnings": ["This face's ending names its highest atoms, or an ionic crystal's highest cation, which needn't make up its whole outer plane."], "caution": "Some of these results are doubtful; see the notes after them.", "work_of_adhesion_J_per_m2": 4.17, "work_to_part_J_per_m2": 4.17, "work_to_part_before_sides_relax_J_per_m2": 4.23, "work_to_part_by_PET_MAD_J_per_m2": 3.82, "given_back_as_sides_relax_J_per_m2": {"film": 0.03, "ceramic": 0.03}, "contact_angle_degrees": 22, "metal_surface_energy_J_per_m2": 2.17, "ceramic_surface_energy_mean_of_both_faces_J_per_m2": 2.29, "first_layer_above_highest_ceramic_atom_angstrom": 2.68, "first_layer_to_nearest_ceramic_atom": {"Hf–Ti": {"least_angstrom": 2.84, "mean_angstrom": 2.97, "film_atoms": 7, "film_atoms_near_the_least": 7, "near_means_within_angstrom": 0.35}, "Hf–C": {"least_angstrom": 3.73, "mean_angstrom": 3.92, "film_atoms": 7, "film_atoms_near_the_least": 7, "near_means_within_angstrom": 0.35}, "Hf–Al": {"least_angstrom": 9.7, "mean_angstrom": 9.79, "film_atoms": 7, "film_atoms_near_the_least": 7, "near_means_within_angstrom": 0.35}}, "in_the_top_angstrom_of_a_cell_of_the_bare_face": "1 Ti", "area_angstrom2": 56.9, "film_principal_strains": [-0.0383, -0.0383], "angle_as_laid_between_film_shortest_in_plane_bond_and_face_shortest_repeat_degrees": 21.8, "k_mesh": [4, 4, 1], "crystals": ["Ti₃AlC₂ is indexed in P63/mmc, with a = 3.064 Å, c = 18.600 Å, as DFT relaxed it. It started from the Materials Project's entry mp-3747, which PET-MAD relaxed first."], "structure_relaxed_by_PET_MAD": {"cell_angstrom": [[-1.532, 7.96, 0.0], [-7.66, 2.653, 0.0], [0.0, 0.0, 37.697]], "elements": ["Ti", "Ti", "Ti", "Ti", "Ti", "Ti", "Ti", "C", "C", "C", "C", "C", "C", "C", "Ti", "Ti", "Ti", "Ti", "Ti", "Ti", "Ti", "C", "C", "C", "C", "C", "C", "C", "Ti", "Ti", "Ti", "Ti", "Ti", "Ti", "Ti", "Al", "Al", "Al", "Al", "Al", "Al", "Al", "Ti", "Ti", "Ti", "Ti", "Ti", "Ti", "Ti", "C", "C", "C", "C", "C", "C", "C", "Ti", "Ti", "Ti", "Ti", "Ti", "Ti", "Ti", "C", "C", "C", "C", "C", "C", "C", "Ti", "Ti", "Ti", "Ti", "Ti", "Ti", "Ti", "Al", "Al", "Al", "Al", "Al", "Al", "Al", "Hf", "Hf", "Hf", "Hf", "Hf", "Hf", "Hf", "Hf", "Hf", "Hf", "Hf", "Hf", "Hf", "Hf", "Hf", "Hf", "Hf", "Hf", "Hf", "Hf", "Hf", "Hf", "Hf", "Hf", "Hf", "Hf", "Hf", "Hf"], "positions_angstrom": [[-3.077, 3.53, 21.804], [-7.661, 6.232, 21.791], [-1.558, 0.901, 21.802], [-6.176, 3.525, 21.798], [-1.537, 6.198, 21.846], [-6.11, 8.853, 21.806], [-4.57, 6.164, 21.794], [-1.542, 4.431, 20.738], [-6.116, 7.078, 20.739], [-7.676, 4.439, 20.737], [-4.614, 4.408, 20.734], [-7.667, 9.724, 20.741], [-3.071, 1.774, 20.71], [-3.064, 7.079, 20.739], [-7.664, 7.963, 19.441], [-4.6, 7.958, 19.431], [-6.134, 5.309, 19.434], [-3.068, 5.309, 19.44], [-4.607, 2.655, 19.431], [-1.536, 2.66, 19.43], [-7.667, 2.655, 19.442], [-3.07, 3.539, 18.132], [-7.665, 6.193, 18.132], [-1.536, 0.885, 18.132], [-6.135, 3.538, 18.132], [-1.537, 6.192, 18.138], [-6.134, 8.844, 18.132], [-4.601, 6.191, 18.132], [-1.538, 4.424, 17.057], [-6.134, 7.076, 17.056], [-7.666, 4.422, 17.056], [-4.602, 4.423, 17.056], [-7.668, 9.729, 17.057], [-3.07, 1.769, 17.055], [-3.069, 7.075, 17.057], [-7.665, 7.963, 14.767], [-4.6, 7.962, 14.767], [-6.132, 5.309, 14.766], [-3.068, 5.309, 14.767], [-4.601, 2.655, 14.767], [-1.537, 2.656, 14.766], [-0.005, 0.001, 14.767], [-1.532, 4.422, 12.473], [-6.128, 7.076, 12.473], [-7.66, 4.422, 12.473], [-4.596, 4.422, 12.473], [-7.66, 9.729, 12.473], [-3.064, 1.769, 12.473], [-3.064, 7.076, 12.473], [-3.064, 3.538, 11.401], [-7.66, 6.191, 11.401], [-1.532, 0.884, 11.401], [-6.128, 3.538, 11.401], [-1.532, 6.191, 11.401], [-6.128, 8.845, 11.401], [-4.596, 6.191, 11.401], [-7.66, 7.96, 10.104], [-4.596, 7.96, 10.104], [-6.128, 5.307, 10.104], [-3.064, 5.307, 10.104], [-4.596, 2.653, 10.104], [-1.532, 2.653, 10.104], [-0.0, -0.0, 10.104], [-1.532, 4.422, 8.824], [-6.128, 7.076, 8.824], [-7.66, 4.422, 8.824], [-4.596, 4.422, 8.824], [-7.66, 9.729, 8.824], [-3.064, 1.769, 8.824], [-3.064, 7.076, 8.824], [-3.064, 3.538, 7.735], [-7.66, 6.191, 7.735], [-1.532, 0.884, 7.735], [-6.128, 3.538, 7.735], [-1.532, 6.191, 7.735], [-6.128, 8.845, 7.735], [-4.596, 6.191, 7.735], [-7.66, 7.96, 5.5], [-4.596, 7.96, 5.5], [-6.128, 5.307, 5.5], [-3.064, 5.307, 5.5], [-4.596, 2.653, 5.5], [-1.532, 2.653, 5.5], [-1.532, 7.96, 5.5], [-9.79, 10.541, 24.475], [-7.453, 8.666, 24.501], [-5.05, 6.842, 24.543], [-10.257, 7.551, 24.488], [-7.88, 5.571, 24.56], [-6.896, 11.718, 24.547], [-12.236, 12.449, 24.446], [-11.558, 10.828, 27.052], [-9.165, 8.92, 27.093], [-6.768, 7.021, 27.058], [-4.347, 5.149, 27.062], [-9.613, 5.891, 27.055], [-8.712, 11.943, 27.058], [-6.312, 10.049, 27.054], [-9.82, 10.575, 29.683], [-7.413, 8.68, 29.683], [-5.005, 6.784, 29.683], [-10.258, 7.542, 29.683], [-7.85, 5.647, 29.683], [-6.975, 11.712, 29.683], [-12.227, 12.47, 29.683], [-11.571, 10.828, 32.197], [-9.163, 8.932, 32.197], [-6.756, 7.037, 32.197], [-4.349, 5.142, 32.197], [-9.601, 5.9, 32.197], [-8.726, 11.965, 32.197], [-6.318, 10.07, 32.197]]}, "structure_relaxed_by_DFT": {"cell_angstrom": [[-1.532, 7.96, 0.0], [-7.66, 2.653, 0.0], [0.0, 0.0, 37.697]], "elements": ["Ti", "Ti", "Ti", "Ti", "Ti", "Ti", "Ti", "C", "C", "C", "C", "C", "C", "C", "Ti", "Ti", "Ti", "Ti", "Ti", "Ti", "Ti", "C", "C", "C", "C", "C", "C", "C", "Ti", "Ti", "Ti", "Ti", "Ti", "Ti", "Ti", "Al", "Al", "Al", "Al", "Al", "Al", "Al", "Ti", "Ti", "Ti", "Ti", "Ti", "Ti", "Ti", "C", "C", "C", "C", "C", "C", "C", "Ti", "Ti", "Ti", "Ti", "Ti", "Ti", "Ti", "C", "C", "C", "C", "C", "C", "C", "Ti", "Ti", "Ti", "Ti", "Ti", "Ti", "Ti", "Al", "Al", "Al", "Al", "Al", "Al", "Al", "Hf", "Hf", "Hf", "Hf", "Hf", "Hf", "Hf", "Hf", "Hf", "Hf", "Hf", "Hf", "Hf", "Hf", "Hf", "Hf", "Hf", "Hf", "Hf", "Hf", "Hf", "Hf", "Hf", "Hf", "Hf", "Hf", "Hf", "Hf"], "positions_angstrom": [[-3.068, 3.54, 21.781], [-7.66, 6.208, 21.764], [-1.54, 0.88, 21.776], [-6.163, 3.527, 21.774], [-1.54, 6.193, 21.805], [-6.127, 8.839, 21.781], [-4.58, 6.165, 21.77], [-1.537, 4.422, 20.706], [-6.124, 7.07, 20.71], [-7.67, 4.426, 20.705], [-4.607, 4.411, 20.71], [-7.665, 9.725, 20.711], [-3.069, 1.767, 20.72], [-3.068, 7.072, 20.702], [-7.667, 7.962, 19.418], [-4.602, 7.955, 19.413], [-6.133, 5.304, 19.413], [-3.064, 5.304, 19.416], [-4.602, 2.651, 19.414], [-1.536, 2.651, 19.412], [-7.668, 2.646, 19.416], [-3.07, 3.536, 18.127], [-7.664, 6.189, 18.125], [-1.536, 0.883, 18.126], [-6.133, 3.536, 18.126], [-1.536, 6.189, 18.129], [-6.132, 8.842, 18.128], [-4.601, 6.189, 18.126], [-1.537, 4.421, 17.052], [-6.133, 7.075, 17.052], [-7.664, 4.419, 17.052], [-4.599, 4.421, 17.052], [-7.664, 9.726, 17.052], [-3.068, 1.767, 17.05], [-3.067, 7.074, 17.051], [-7.662, 7.959, 14.764], [-4.599, 7.96, 14.763], [-6.13, 5.307, 14.764], [-3.066, 5.307, 14.764], [-4.598, 2.653, 14.763], [-1.534, 2.653, 14.763], [-0.002, -0.0, 14.764], [-1.532, 4.422, 12.473], [-6.128, 7.076, 12.473], [-7.66, 4.422, 12.473], [-4.596, 4.422, 12.473], [-7.66, 9.729, 12.473], [-3.064, 1.769, 12.473], [-3.064, 7.076, 12.473], [-3.064, 3.538, 11.401], [-7.66, 6.191, 11.401], [-1.532, 0.884, 11.401], [-6.128, 3.538, 11.401], [-1.532, 6.191, 11.401], [-6.128, 8.845, 11.401], [-4.596, 6.191, 11.401], [-7.66, 7.96, 10.104], [-4.596, 7.96, 10.104], [-6.128, 5.307, 10.104], [-3.064, 5.307, 10.104], [-4.596, 2.653, 10.104], [-1.532, 2.653, 10.104], [-0.0, 0.0, 10.104], [-1.532, 4.422, 8.824], [-6.128, 7.076, 8.824], [-7.66, 4.422, 8.824], [-4.596, 4.422, 8.824], [-7.66, 9.729, 8.824], [-3.064, 1.769, 8.824], [-3.064, 7.076, 8.824], [-3.064, 3.538, 7.735], [-7.66, 6.191, 7.735], [-1.532, 0.884, 7.735], [-6.128, 3.538, 7.735], [-1.532, 6.191, 7.735], [-6.128, 8.845, 7.735], [-4.596, 6.191, 7.735], [-7.66, 7.96, 5.5], [-4.596, 7.96, 5.5], [-6.128, 5.307, 5.5], [-3.064, 5.307, 5.5], [-4.596, 2.653, 5.5], [-1.532, 2.653, 5.5], [-1.532, 7.96, 5.5], [-9.773, 10.542, 24.445], [-7.456, 8.67, 24.475], [-5.035, 6.841, 24.515], [-10.255, 7.577, 24.455], [-7.866, 5.594, 24.532], [-6.908, 11.73, 24.525], [-12.228, 12.464, 24.447], [-11.563, 10.835, 26.972], [-9.162, 8.93, 27.015], [-6.766, 7.034, 26.969], [-4.342, 5.154, 26.977], [-9.61, 5.892, 26.972], [-8.713, 11.949, 26.972], [-6.305, 10.061, 26.972], [-9.822, 10.57, 29.638], [-7.414, 8.675, 29.638], [-5.007, 6.78, 29.638], [-10.26, 7.538, 29.638], [-7.852, 5.643, 29.638], [-6.977, 11.708, 29.638], [-12.229, 12.466, 29.638], [-11.573, 10.823, 32.151], [-9.165, 8.928, 32.151], [-6.758, 7.032, 32.151], [-4.35, 5.137, 32.151], [-9.603, 5.895, 32.151], [-8.728, 11.96, 32.151], [-6.32, 10.065, 32.151]]}, "notes_on_the_results": {"known_limit": "The work to part is the strained film's, while the metal's surface energy is the unstrained one. The contact angle, the cap on the work of adhesion and any interface energy therefore mix the two, and may be biased where the strain changes the film's area by over 5%, as it does in this cell. The size of that bias wasn't calculated. "}, "run_times": ["search of a film's placings with PET-MAD (112 atoms): 52 s on 16 vCPUs (AMD EPYC).", "r²SCAN+rVV10 relaxation of a slab, 5 runs (28 to 112 atoms): 81 to 331 s each on 16 vCPUs (AMD EPYC, Intel Xeon)."]}